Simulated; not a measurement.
{"formula": "Sc6SnSb5", "space_group": "C2/m", "property": "relaxed structure and formation energy", "method": {"name": "r²SCAN+rVV10", "program": "dft"}, "notes": ["A learned potential took the relaxation's first steps, and DFT finished it. No distortion of lower symmetry was looked for, except any that an order of spins or orbitals brings, so the crystal may be unstable against one.", "The values with spin–orbit coupling rest on a further run, with no atom moved. All the others leave it out.", "The hull is built from a list of measured and predicted phases of these elements, in the same method. Most of those were relaxed by a learned potential and then loosely by DFT, which in a few left the potential's cell as it was.", "In our tests the cohesive energies of 22 transition metals missed by 0.4 eV per atom on average, and a compound carries its elements' errors in proportion.", "The states at the Fermi level are averaged over about 0.1 eV.", "A label such as Sc1 counts that element's sites, in the structure's order.", "The formation energy is relative to hcp Sc (ferromagnetic in r²SCAN+rVV10, unlike the real metal; the moments lower that metal by about 40 meV per Sc atom), grey Sn and rhombohedral Sb.", "Our list of phases has no other structure of this formula, so none was compared."], "values": {"formation_energy_eV_per_atom": -1.018, "energy_above_hull_meV_per_atom": 47, "cohesive_energy_eV_per_atom": 4.58, "band_gap_eV": 0.0, "states_at_fermi_level_per_eV_per_atom": 0.22, "unenhanced_sommerfeld_coefficient_mJ_per_K2_per_mol_of_atoms": 0.51, "density_g_per_cm3": 5.48, "volume_Å3_per_atom": 25.17, "magnetic_order": "none", "formation_energy_with_spin_orbit_eV_per_atom": -1.022, "band_gap_with_spin_orbit_eV": 0.0, "states_at_fermi_level_with_spin_orbit_per_eV_per_atom": 0.22, "dimensions_of_bonding": 3, "is_polar": false, "nearest_neighbours_Å": {"Sc–Sb": 2.93, "Sc–Sn": 2.93}, "neighbours": {"Sc1": "1 Sn at 2.93 Å and 5 Sb at 2.93 Å", "Sc2": "5 Sb at 2.93 Å and 1 Sn at 2.93 Å", "Sn": "6 Sc at 2.93 Å [octahedron]", "Sb1": "6 Sc at 2.93 Å [octahedron]", "Sb2": "6 Sc at 2.93 Å [octahedron]", "Sb3": "6 Sc at 2.93 Å [octahedron]"}, "lowest_mixture_of_other_formulas": [{"formula": "ScSb", "space_group": "Fm-3m", "share_of_atoms": 0.833, "formation_energy_eV_per_atom": -1.13, "structure_is_from": "the Materials Project"}, {"formula": "ScSn", "space_group": "I4_1/amd", "share_of_atoms": 0.167, "formation_energy_eV_per_atom": -0.739, "structure_is_by_analogy": true}], "energy_above_that_mixture_meV_per_atom": 47}, "structure": {"cell": {"a": 7.172, "b": 12.438, "c": 7.183, "beta": 109.45}, "sites": [["Sc", "4i", 0.25, 0, 0.75], ["Sc", "8j", 0.25, 0.3333, 0.7502], ["Sn", "2a", 0, 0, 0], ["Sb", "2d", 0, 0.5, 0.5], ["Sb", "4g", 0, 0.3334, 0], ["Sb", "4h", 0, 0.1668, 0.5]], "relaxed_in": "r²SCAN+rVV10", "before_relaxation": {"source": "a calculated one from the Alexandria database", "space_group": "C2/m", "cell": {"a": 7.201, "b": 12.504, "c": 7.219, "beta": 109.54}, "sites": [["Sc", "4i", 0.2508, 0, 0.75], ["Sc", "8j", 0.2496, 0.3327, 0.7498], ["Sn", "2a", 0, 0, 0], ["Sb", "2d", 0, 0.5, 0.5], ["Sb", "4g", 0, 0.3334, 0], ["Sb", "4h", 0, 0.1665, 0.5]]}}, "notes_on_the_results": {"notes": ["No lower state came from starting with parallel spins."], "on_the_method": {"known_error": "On compounds with a large volume per atom in our tests, it missed measured formation enthalpies by 0.06 eV per atom and volumes by 1.7% on average. Its competing phases and elements may have used any of our builds. Put on one zero, their energies agreed within 0.13 meV per atom in nine of ten, but about one magnetic run in fifty ended in another state."}}, "run_times": {"relaxation_and_ground_state": ["The learned potential PET-MAD, first guess at the structure, which DFT may not use (12 atoms): 11 s on 4 vCPUs (AMD EPYC).", "r²SCAN+rVV10 single point (12 atoms, 36 k-points, spin-polarised): 19 s on 4 vCPUs (AMD EPYC).", "r²SCAN+rVV10 single point, 4 runs (12 atoms): from 6 s (5×5×5 k-mesh, light settings) to 11 s (5×5×5 k-mesh, spin-polarised, light settings) on 16 vCPUs (AMD EPYC), summing to 35 s.", "r²SCAN+rVV10 relaxation (12 atoms, 5×5×5 k-mesh, 4 steps): 12 s on 16 vCPUs (AMD EPYC).", "r²SCAN+rVV10 single point with band energies (12 atoms, 180 k-points, bands at 241 k-points): 19 s on 16 vCPUs (AMD EPYC).", "r²SCAN+rVV10 single point with density of states (12 atoms, 4×4×4 k-mesh, 8×8×8 k-mesh for the density of states): 10 s on 16 vCPUs (AMD EPYC).", "r²SCAN+rVV10+SOC single point with density of states (12 atoms, 4×4×4 k-mesh, 8×8×8 k-mesh for the density of states): 41 s on 16 vCPUs (AMD EPYC).", "Together these used 33 vCPU-minutes."]}}